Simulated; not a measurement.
{"step": "cyclo[C(CH3)(CHC(CH3)(O))OSi]* → SiC(CH3)(CHC(CH3)(O))(O)*", "face": "Rh(100)", "about": "Part of a network of reactions for the thermal atomic layer deposition of Rh on itself. The slab was cut from the crystal at rev-vdW-DF2's lattice (a = 3.811 Å), and is 7.6 Å thick, with its lowest 60% of atoms held. In rev-vdW-DF2 its surface energy is 14% above that of the lowest face that was tried, (111). In rev-vdW-DF2's tests of this slab with Cl, CO and an adatom, a finer k-mesh than the energies' moved an energy of adsorption by up to 0.01 eV (0.6%), a wider cell (where the site was the same) by 0.007 eV (0.4%), and more held layers by 0.02 eV (1.1%), where the percentages are of those energies' mean size.", "method": "Plane-wave PAW DFT in our DFT code. rev-vdW-DF2 made the structures and vibrations, from starts that learned potentials proposed, and r²SCAN+rVV10, optB88-vdW and RPBE are single points on those structures. optB88-vdW is close kin to rev-vdW-DF2, so their agreement shows little, and RPBE has no dispersion, so it binds large fragments too weakly. A star marks what is adsorbed. Each fragment is alone in its cell on a clean face, where a film that grows is crowded and rough. Energies are electronic, with no zero-point energy unless they say so. The slab is Rh80, with its lowest 48 atoms held, in a cell of 1.16 nm² by 25 Å, with a dipole correction. Its k-mesh is 2×2 shifted for structures and 3×3 for energies, which are extrapolated from a Gaussian smearing of 0.2 eV. Each energy had a search for lower electronic states. rev-vdW-DF2's also tested for a magnet, and the other methods have spin only where it found one. Wavenumbers are with the slab held still, so by the reduced mass the stretch of a bond to one of its atoms is too low, by up to about half where that atom is much the lighter. Reactants and products are each at their lowest found, and apart, from runs that aren't among those timed here. Atoms count as bonded within 1.22 times the sum of their covalent radii plus 0.1 Å, and hollows of different stacking aren't told apart.", "search": "The learned potential PET-MAD began 18 scans and 40 guesses with the bonds half made, and refined the lowest, which it also tried at 24 other places. Another learned potential climbed from 32 copies of the lowest tops. DFT tried 2 of the lowest paths, and a lower one may exist. Moves between sites and conformers are taken to be faster than the step. One calculator jumped between all these structures, which is the likely cause of any warning on its trajectory's energy.", "known_errors": ["Against 15 barriers of small molecules on Ru, Rh, Ir and NiAl, derived from measurements (three are those of functionals that match molecular beams, one of them RPBE), the mean absolute error was 0.41 eV (46% of the mean size) in rev-vdW-DF2, 0.50 (55%) in r²SCAN+rVV10, 0.35 (39%) in optB88-vdW and 0.16 (18%) in RPBE. On average rev-vdW-DF2 put the 7 from the gas 0.56 eV (77%) too low, the 5 splittings on the surface 0.29 eV (31%) too low and the 3 recombinations 0.28 eV (22%) too high. In rev-vdW-DF2, 29 differences between them of over 0.2 eV (0.87 on average) were 58% off, and 86% had the right sign. So rev-vdW-DF2 missed our pass mark (0.2 eV and 25%, with differences under 50% off and 85% right in sign). RPBE met it. Trends between faces are barely tested. No measured case had a halogen, a precursor or a large ligand, or was on Mo or a silicide.", "A random 162 steps were searched again on PET-MAD alone, about three times as hard and from another seed. In rev-vdW-DF2 its top was over 0.1 eV lower (about 14% of a typical barrier) in 24, and that much higher in 11. Only 10 of the lower ones were converged saddles that lead to the products, and those were at most 0.5 eV lower.", "As a test of the program alone, VASP made r²SCAN+rVV10 single points on the same structures for 1099 steps of smaller fragments without spin. Its barriers differed from our DFT code's by a mean 0.004 eV (0.6% of their mean size), and by at most 0.03."], "outcome": "The top is a saddle that was converged on DFT's forces, with a negative curvature along its mode. DFT relaxations from its two sides gave the structures before and after it. Those could stop at 0.05 eV/Å, so either may be a shelf and no true minimum.", "top_above_the_reactants_eV": {"rev-vdW-DF2": 2.12, "r²SCAN+rVV10": 2.23, "optB88-vdW": 2.16, "RPBE": 2.24, "range": "0.12 eV, 5% of their mean size (0.11 eV without RPBE)"}, "reaction_energy_eV": {"rev-vdW-DF2": 1.75, "r²SCAN+rVV10": 1.84, "optB88-vdW": 1.79, "RPBE": 1.82, "range": "0.09 eV, 5% of their mean size (0.09 eV without RPBE)", "signs": "agree"}, "rates": {"about": "By transition-state theory, at kT/h over the highest in free energy of the top and the two sides, with no tunnelling, diffusion or count of equivalent paths. Where two fragments meet, a constant is per site, and is to be multiplied by both coverages. The adsorbate's atoms vibrate harmonically on a rigid slab, with imaginary modes and those under 50 cm⁻¹ raised to that, which understates the entropy of what is loosely bound.", "°C": [200, 300, 400], "forward": {"rev-vdW-DF2_zero_point_change_to_the_top_eV": -0.04, "rev-vdW-DF2_prefactor_over_the_top_at_300_°C_per_s": "2.5e+12", "log10_rate_constant_per_s": {"rev-vdW-DF2": [-9.8, -5.9, -3.2], "r²SCAN+rVV10": [-10.9, -6.8, -4.0], "optB88-vdW": [-10.3, -6.3, -3.5], "RPBE": [-11.1, -7.0, -4.1], "range": [1.3, 1.1, 0.9], "range_without_RPBE": [1.1, 0.9, 0.8]}}, "backward": {"rev-vdW-DF2_zero_point_change_to_the_top_eV": 0.02, "rev-vdW-DF2_prefactor_over_the_top_at_300_°C_per_s": "2.2e+12", "log10_rate_constant_per_s": {"rev-vdW-DF2": [8.1, 8.8, 9.4], "r²SCAN+rVV10": [7.9, 8.7, 9.3], "optB88-vdW": [8.2, 8.9, 9.4], "RPBE": [7.6, 8.5, 9.0], "range": [0.6, 0.4, 0.4], "range_without_RPBE": [0.3, 0.2, 0.1]}}}, "in_rev-vdW-DF2": {"apart": {"cyclo[C(CH3)(CHC(CH3)(O))OSi]*": "C to 1 Rh (×2); O to 1 Rh; C to 2 Rh; Si to 4 Rh", "SiC(CH3)(CHC(CH3)(O))(O)*": "C to 1 Rh; O to 2 Rh (×2); C to 2 Rh; H to 1 Rh; Si to 4 Rh"}, "along_the_path": {"before": {"eV_against_the_top_on_the_structures_mesh": -2.07, "parting_O14–Si15_Å": 1.69, "bonded": "C to 1 Rh (×2); O to 1 Rh; C to 2 Rh; Si to 4 Rh"}, "top": {"eV_against_the_top_on_the_structures_mesh": 0.0, "parting_O14–Si15_Å": 2.26, "bonded": "C to 1 Rh (×3); O to 2 Rh; O to 1 Rh; Si to 4 Rh"}, "after": {"eV_against_the_top_on_the_structures_mesh": -0.92, "parting_O14–Si15_Å": 3.27, "bonded": "C to 1 Rh (×3); O to 2 Rh (×2); Si to 4 Rh"}}, "at_the_top": {"bonds_to_the_slab_Å": {"C5–Rh(s)": [2.27], "O6–Rh(s)": [2.09, 2.18], "C7–Rh(s)": [2.1], "C9–Rh(s)": [2.22], "O14–Rh(s)": [2.16], "Si15–Rh(s)": [2.23, 2.31, 2.33, 2.38]}, "own_bonds_Å": {"C1–C5": 1.51, "C5–O6": 1.38, "C5–C7": 1.45, "C7–C9": 1.5, "C9–C10": 1.53, "C9–O14": 1.36, "O14–Si15": 2.26}, "bader_charge_e": 0.17, "bader_charges_e": {"C1": 0.01, "C5": 0.42, "O6": -0.97, "C7": -0.1, "C9": 0.5, "C10": 0.01, "O14": -1.04, "Si15": 1.13}, "work_function_eV": {"clean": 5.37, "with_it": 4.58}, "d_band_centre_of_the_bonded_atoms_when_clean_eV": -1.7, "largest_move_of_a_slab_atom_Å": 0.38, "wavenumbers_cm-1": "165i 106 136 153 167 187 222 225 242 248 269 303 346 372 390 449 474 516 554 573 773 809 837 934 955 983 988 1077 1099 1149 1180 1305 1341 1346 1390 1407 1410 1422 2848 2911 2919 2965 2970 3032 3051", "structure_Å": "C1 0.00 0.00 2.76; H2 0.13 0.49 3.75; H3 -0.42 -1.00 2.90; H4 1.01 -0.10 2.32; C5 -0.92 0.85 1.93; O6 -0.46 2.13 1.65; C7 -2.36 0.82 2.09; H8 -2.82 0.00 2.67; C9 -2.94 2.19 2.30; C10 -2.40 2.85 3.57; H11 -1.31 2.89 3.60; H12 -2.78 2.27 4.43; H13 -2.79 3.88 3.68; O14 -4.28 2.42 2.17; Si15 -3.56 4.36 1.29; Rh(s) -2.09 0.12 0.13; Rh(s) -2.06 2.85 0.38; Rh(s) 0.69 2.81 0.05; Rh(s) -4.87 2.75 0.12; Rh(s) -4.91 5.64 0.07; Rh(s) -2.02 5.62 0.08"}}, "notes": ["Past the top further bonds part, to give acac* + Si*, so the path doesn't end at the equation's products, and any backward rate follows only from detailed balance."], "run_times": ["a search for a fragment's poses with the learned potential PET-MAD (95 atoms): 1,166 s on 16 vCPUs (AMD EPYC).", "a search for a step's saddles with the learned potential PET-MAD (95 atoms): 1,834 s on 16 vCPUs (AMD EPYC).", "rev-vdW-DF2 search for a saddle and its ends in our DFT code, with the learned potential PET-MAD choosing the steps (95 atoms): 1,270 s on 16 vCPUs (AMD EPYC).", "rev-vdW-DF2 relaxation of a slab in our DFT code (80 atoms): 67 s on 16 vCPUs (Intel Xeon).", "rev-vdW-DF2 single point on a slab in our DFT code, with a search for lower electronic states, 3 runs (80 to 95 atoms): 36 to 966 s each on 16 vCPUs (AMD EPYC, Intel Xeon).", "r²SCAN+rVV10 single point on a slab in our DFT code, with a search for lower electronic states, 2 runs (80 to 95 atoms): 157 to 607 s each on 16 vCPUs (AMD EPYC, Intel Xeon).", "optB88-vdW single point on a slab in our DFT code, with a search for lower electronic states, 2 runs (80 to 95 atoms): 68 to 129 s each on 16 vCPUs (AMD EPYC, Intel Xeon).", "RPBE single point on a slab in our DFT code, with a search for lower electronic states, 2 runs (80 to 95 atoms): 67 to 153 s each on 16 vCPUs (Intel Xeon).", "searches for saddles and their ends with a learned potential, and not DFT (95 atoms): 14 s on one shared H100.", "rev-vdW-DF2 force constants of an adsorbate by finite differences in our DFT code, 3 runs (95 atoms): 680 to 2,340 s each on 16 vCPUs (AMD EPYC, Intel Xeon)."]}